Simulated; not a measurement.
{"material": "amorphous In₈₈Ge₁₂ oxide", "family": "amorphous oxide semiconductors", "design": {"base": "In", "second": "Ge", "second_percent": 12, "third": null, "third_percent": 0, "fourth": null, "fourth_percent": 0}, "nominal_atomic_percent": {"Ge": 4.69, "In": 34.38, "O": 60.94}, "method": "The learned potential PET-MAD-S 1.6 cooled 6 melts of about 99 atoms (starting temperature 3000 to 3500 K) at 67 to 230 K/ps, with its pressure corrected to DFT's, to 45% of their starting temperature, and then to 300 K in a few ps. r²SCAN+rVV10 then relaxed each glass's atoms and volume at 0 K. Springs kept the hot anions from pairing. So fast a quench leaves more disorder than a real glass has, and the composition may really crystallise or unmix. VASP then calculated the cells in r²SCAN+rVV10 at one k-point, without spin. A cell counts as relaxed if no force is over 0.15 eV/Å. A learned potential proposes how the ions follow a strain or a field, and directions in which it slides are pinned. That can leave one cell's modulus a fifth too high. The moduli are Voigt's averages, an upper bound. Neighbours are counted within 1.32 times the cation's usual distance to its three nearest anions, and their means are over the cations. The mean bond length averages each kind of bond's median. The formation energy is from the elements' crystals and molecules, whose runs had their own cutoff and k-meshes, with no correction. The electrons' responses are plain r²SCAN's. ε∞ is from our DFT code, by perturbation theory on a 3×3×3 mesh, with the cells as VASP had relaxed them. The ions' part of κ is VASP's, with Born charges from a finite field at one k-point. The spectrum is VASP's, of independent electrons on a 3×3×3 mesh, with the empty bands raised by HSE06's shift. Tauc's line is fitted where α is 30,000 to 200,000 per cm, and no gap is given where it ends well below the cells' lowest transitions. The index is at 633 nm, from our DFT code's ε∞, with that spectrum's dispersion.", "check_against_measurements": {"summary": "Against measurements on dense films and bulk glasses of oxides and oxynitrides, this method's mean error, and its root-mean-square error in a change, were: density 1% low and 5% (45 cases); Young's modulus 18% low and 21% (29 cases); index 1% high and 3% (34 cases); dielectric constant κ 3% low and 37% (76 cases); Tauc gap 13% low and 23% (31 cases, and 1 with no value). Over amorphous materials of all sorts, they were 1% high and 2% for 50 bond lengths, and 1% high and 13% for 53 coordination numbers. No formation energy or thermal conductivity was compared. Those cases had ε∞ from VASP's finite field at one k-point, so the index and κ with our DFT code's ε∞ haven't been compared with measurements.", "properties": {"density": {"bar": "met", "least_change_taken_as_resolved": "12%"}, "Young's modulus": {"bar": "missed, with an error in a change of 21% (23% among films), against a bar of 11% and 64% for predicting no change", "least_change_taken_as_resolved": "26%"}, "refractive index": {"bar": "missed, with an error in a change of 4.1% among films, against a bar of 3.5% and 19% for predicting no change", "least_change_taken_as_resolved": "7%"}, "dielectric constant κ": {"bar": "missed, with an error in a change of 37% (45% among films), against a bar of 15% and 90% for predicting no change", "least_change_taken_as_resolved": "57%"}, "mean bond length": {"bar": "missed, with an error in a change of 2.7% among films, against a bar of 2% and 22% for predicting no change", "least_change_taken_as_resolved": "4%"}, "mean coordination number": {"bar": "missed, with an error in a change of 13% (15% among films), against a bar of 10% and 69% for predicting no change", "least_change_taken_as_resolved": "17%"}}}, "density_g_per_cm3": {"mean": 6.511, "standard_error": 0.036, "cells": 6}, "youngs_modulus_gpa": {"mean": 103.155, "standard_error": 2.054, "cells": 6}, "refractive_index": {"mean": 2.131, "standard_error": 0.009, "cells": 4}, "static_dielectric_constant": {"mean": 14.636, "standard_error": 0.486, "cells": 4}, "mean_coordination": {"mean": 5.422, "standard_error": 0.016, "cells": 6}, "mean_bond_length_angstrom": {"mean": 2.119, "standard_error": 0.003, "cells": 6}, "formation_energy_ev_per_atom": {"mean": -1.777, "standard_error": 0.004, "cells": 6}, "reuss_lower_bound_on_youngs_modulus_gpa": 96.153, "neighbours": {"Ge": {"O": {"number": 4.357, "median_distance_angstrom": 1.776}}, "In": {"O": {"number": 5.569, "median_distance_angstrom": 2.156}}, "O": {"Ge": {"number": 0.337, "median_distance_angstrom": 1.776}, "In": {"number": 3.138, "median_distance_angstrom": 2.156}}}, "notes_on_the_results": {"remarks": ["1 of the 6 melts showed Bragg peaks at first, and ended amorphous only when cooled again, faster.", "HSE06's highest filled and lowest empty levels at Γ, which may be a defect's, lie 2.21, 2.20, 2.00, 2.40 eV apart in the cells. It puts the six levels on each side of the gap 1.07 eV further apart, on average, than r²SCAN does.", "No Tauc gap is given, since the fitted line ends below the cells' lowest transitions.", "The cells' own indices are 2.135, 2.114, 2.156, 2.120, and those cells' mean density is 6.482 g/cm³."]}, "run_times": ["melt and quench on the learned potential PET-MAD-S 1.6, 3 runs (100 atoms): 2,485 to 2,764 s each on 16 vCPUs (Intel Xeon).", "r²SCAN response to a field in our DFT code, 4 runs (97 to 100 atoms): 27 to 32 s each on one H100."]}